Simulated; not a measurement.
{"formula": "TlV2(P2O7)2", "space_group": "P-1", "property": "band gap", "method": {"name": "HSE06, without phonons or spin–orbit coupling, but for the values that name the coupling", "program": "dft", "known_error": "In our tests on seven magnetic oxides of Ti or V, HSE06's gap was 0.9 to 2.2 eV wider than the measured one."}, "notes": ["The least direct gap is taken within one spin.", "HSE06 can hold up moments and open a false gap in a compound that is really a metal, as many with one d electron or a mixed valence are.", "That is with the moments along c, and is only an estimate, since a magnet's band edges may be other states in the two methods.", "Coordinates of k are in the reciprocal axes of the conventional cell.", "The remaining notes are on the crystal's structure and ground state.", "r²SCAN+U can choose the wrong magnetic order, or give one to a crystal that really has none."], "structure": {"cell": {"a": 4.803, "b": 7.239, "c": 7.904, "alpha": 91.15, "beta": 92.35, "gamma": 104.89}, "sites": [["Tl", "1a", 0, 0, 0], ["V", "1b", 0, 0, 0.5], ["V", "1e", 0.5, 0.5, 0], ["P", "2i", -0.0183, 0.3853, 0.2489], ["P", "2i", 0.384, 0.7588, 0.3064], ["O", "2i", 0.087, 0.7971, 0.6589], ["O", "2i", 0.1493, 0.3674, 0.0887], ["O", "2i", 0.1979, 0.8992, 0.3148], ["O", "2i", 0.1919, 0.5528, 0.3618], ["O", "2i", 0.2873, 0.5509, 0.8029], ["O", "2i", 0.3572, 0.1929, 0.5726], ["O", "2i", 0.458, 0.7318, 0.1205]], "relaxed_in": "r²SCAN+U (U = 1 eV on V)", "starting_structure": "a guess, made by putting other elements into another crystal's structure, and relaxing or resizing it with learned potentials"}, "values": {"band_gap_eV": 1.6, "gap_type": "indirect, but nearly direct", "valence_top_at": "zone-boundary point k = (0, 0.5, 0)", "conduction_bottom_at": "zone-boundary point k = (0, 0.5, −0.5)", "least_direct_gap_eV": 1.61, "least_direct_gap_at": "zone-boundary point k = (0, 0.5, 0)", "band_gap_with_spin_orbit_eV": 1.6, "sizes_of_the_largest_moments_within_atomic_spheres_μB": {"V": 1.55}}, "ground_state": {"method": "r²SCAN+U", "program": "dft", "energy_above_hull_meV_per_atom": 0, "band_gap_eV": 0.38, "band_gap_with_spin_orbit_eV": 0.38, "magnetic_order": "ferromagnetic"}, "notes_on_the_results": {"notes": ["Both edges belong to the majority spin.", "Spin–orbit coupling doesn't change the gap in r²SCAN+U on this structure, and so is taken not to change HSE06's.", "The coupling changes the ground state's gap by at most a third, and on average narrows its direct gaps by under a third of the least one, so the bands are taken not to be inverted by it."]}, "run_times": {"this_property": ["HSE06 single point with band energies (21 atoms, 32 k-points, bands at 6 k-points, spin-polarised): 2.6 min on 16 vCPUs (Intel Xeon)."]}}